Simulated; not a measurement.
{"formula": "CuCrZrS4", "space_group": "Imma", "property": "magnetic ordering temperature, exchange couplings and magnons", "method": {"name": "r²SCAN fit to collinear orders' energies, with a classical Monte Carlo", "program": "The DFT code and UppASD 6.0.2", "known_error": "On insulators in our tests, it came within a quarter of the measured ordering temperature for 8 of 17, and was mostly too high."}, "notes": ["The couplings are from the energies of collinear orders, with the relaxed crystal held. 14 runs were made, in cells of up to 28 atoms. The k-meshes have 32 to 64 points.", "The magnons are from linear spin-wave theory without anisotropy.", "The Curie–Weiss temperature is much rougher than an ordering temperature, and can have the wrong sign where couplings compete.", "A coupling's neighbours are the number of such pairs that an atom of its first site has, on average.", "With the same couplings, quantum spins S would have mean-field and Curie–Weiss temperatures (S + 1)/S times as large as these classical ones.", "For Cr, Mn, Fe and Ni, r²SCAN's couplings are about 1.2 to 2.2 times too strong (judging by Alaei et al., arXiv:2504.15764). Classical spins order too low, which partly hides that in the temperature.", "The remaining notes are on the crystal's structure and ground state.", "r²SCAN can choose the wrong magnetic order, or give one to a crystal that really has none."], "caution": "Some of these results are doubtful; see the notes after them.", "structure": {"cell": {"a": 7.245, "b": 7.204, "c": 10.112}, "sites": [["Cu", "4e", 0, 0.25, 0.6203], ["Cr", "4a", 0, 0, 0], ["Zr", "4c", 0.25, 0.25, 0.25], ["S", "8h", 0, -0.0006, 0.7581], ["S", "8i", 0.2291, 0.25, 0.9977]], "relaxed_in": "r²SCAN", "starting_structure": "a calculated one from the Materials Project"}, "values": {"neel_temperature_K": 68, "mean_field_temperature_K": 99, "curie_weiss_temperature_K": -7.2, "model_keeps_the_order": true, "magnon_bandwidth_meV": 29, "fastest_magnon_speed_km_per_s": 7.0, "slowest_magnon_speed_km_per_s": 4.3, "mean_spins_with_what_they_induce_μB": {"Cr": 3.0}, "chief_couplings": [{"pair": "Cr–Cr", "distance_Å": 3.6, "neighbours": 2, "spins": "parallel", "J_meV": 7.53}, {"pair": "Cr–Cr", "distance_Å": 6.22, "neighbours": 4, "spins": "opposed", "J_meV": -0.67}, {"pair": "Cr–Cr", "distance_Å": 7.19, "neighbours": 4, "spins": "opposed", "J_meV": -1.76}, {"pair": "Cr–Cr", "distance_Å": 7.19, "neighbours": 4, "spins": "opposed", "J_meV": -1.0}, {"pair": "Cr–Cr", "distance_Å": 7.2, "neighbours": 2, "spins": "parallel", "J_meV": -1.18}, {"pair": "Cr–Cr", "distance_Å": 7.24, "neighbours": 2, "spins": "parallel", "J_meV": -0.43}]}, "ground_state": {"method": "r²SCAN", "program": "dft", "energy_above_hull_meV_per_atom": 0, "magnetic_order": "antiferromagnetic"}, "notes_on_the_results": {"notes": ["They are fitted to E = −Σ J e·e over pairs of unit vectors, so a positive J favours parallel spins. There are 6 couplings, out to 7.2 Å, which take in those of longer bonds. The fit misses the energies by 0.32 meV per spin, where those energies span 26 meV per spin. So large a misfit could hide weak couplings that matter, so the results are rough.", "All of one atom's couplings add up to: Cr +25.5 meV. In such a sum each counts as positive where it favours this order. In the model, parallel spins lie 14 meV per spin above this order, with the structure held.", "In the model this order is stable against every small turn, so no spiral, canting or other order lies lower.", "The remaining notes are on the crystal's structure and ground state.", "Without a U, the gap in r²SCAN of a compound with moments on an open d shell can be several times too narrow."]}, "run_times": {"this_property": ["r²SCAN single point, 12 runs (28 atoms, spin-polarised): from 12 s (36 k-points) to 22 s (32 k-points) on 16 vCPUs (AMD EPYC), summing to 3.3 min.", "r²SCAN single point, 2 runs (14 atoms, 4×4×4 k-mesh, spin-polarised): 20 to 25 s each on 4 vCPUs (AMD EPYC).", "UppASD, classical Heisenberg Monte Carlo temperature scan with the model's ground state and spin waves (4 spins and 36 couplings per cell, supercells of some thousands of spins): 21 s on 16 vCPUs (AMD EPYC).", "Together these used 61 vCPU-minutes."]}}